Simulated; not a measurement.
{"formula": "Ag4(SO4)Te", "space_group": "P2_13", "property": "Pockels effect", "method": {"name": "r²SCAN perturbation theory for χ⁽²⁾, the Raman tensors, the Born charges and the vibrations at Γ, in a clamped cell at 0 K and at low optical frequency", "program": "The DFT code, with our own scripts for combining those by Veithen, Gonze and Ghosez's formula", "known_error": "In our tests on three crystals whose gaps in r²SCAN are under 1.5 eV, CdSe's r was 0.9 times the measured one, GaAs's 1.4 times, and CuCl's had the wrong sign."}, "notes": ["r is in Voigt's notation, with x, y and z along a, b and c. Symmetry gives the entries that aren't listed, and all change sign in the inverted crystal.", "Each largest value is over all polarisations of the light and directions of the field. The field's sense, which isn't given, is the one that makes r positive, and its parts' signs follow that.", "A field E changes the refractive index n by −n³rE/2.", "A direction in square brackets is a lattice vector's.", "The values leave out spin–orbit coupling.", "The remaining notes are on the crystal's structure and ground state.", "r²SCAN puts Cu's and Ag's filled d levels too high, so such a compound's gap is typically 0.8 to 1.5 eV too narrow, and can close."], "caution": "The crystal's structure or ground state is in some doubt; see the notes after the results.", "values": {"largest_r_pm_per_V": 2.58, "largest_n3r_pm_per_V": 41.3, "largest_n3r_over_the_permittivity_along_the_field_pm_per_V": 3.59, "of_the_largest_r": {"light_polarised": "along [111]", "field": "along [111]", "electrons_part_pm_per_V": 1.79, "ions_part_pm_per_V": 0.8, "clamped_permittivity_along_the_field": 11.5, "vibrations_that_give_most": [{"frequency_cm-1": 81, "part_pm_per_V": 0.31, "kinetic_energy": "50% on Ag, 39% on O and 11% on S"}, {"frequency_cm-1": 122, "part_pm_per_V": 0.25, "kinetic_energy": "57% on Ag and 32% on O"}]}, "r_pm_per_V": {"r41": 2.24}, "electrons_parts_pm_per_V": {"r41": 1.55}, "ions_parts_pm_per_V": {"r41": 0.69}, "refractive_index": 2.519}, "structure": {"cell": {"a": 8.741}, "sites": [["Ag", "4a", -0.0093, -0.0093, -0.0093], ["Ag", "12b", 0.0256, 0.0976, 0.2919], ["Te", "4a", 0.6791, 0.6791, 0.6791], ["S", "4a", 0.3737, 0.3737, 0.3737], ["O", "4a", 0.2769, 0.2769, 0.2769], ["O", "12b", 0.0395, 0.5127, 0.7799]], "relaxed_in": "r²SCAN", "starting_structure": "a calculated one from the Materials Project"}, "ground_state": {"method": "r²SCAN", "program": "dft", "energy_above_hull_meV_per_atom": 0, "magnetic_order": "none"}, "notes_on_the_results": {"notes": ["The electrons' response keeps r²SCAN's own gap, which is about 1.3 eV on its k-mesh, though a mesh can miss the band edges. The cell is clamped, as above its acoustic resonances, so the part that a piezoelectric strain adds is left out.", "The product n³r is largest for about the same light and field as r.", "The ratio of n³r to the clamped permittivity along the field is largest for about the same light and field as r.", "The remaining notes are on the crystal's structure and ground state.", "The crystal's relaxation moved far from the starting structure."]}, "run_times": {"this_property": ["r²SCAN DFPT Raman tensors and χ⁽²⁾ with their ground state (40 atoms, 3×3×3 k-mesh, further k-points of its own for the field's response): 26 min on 16 vCPUs (Intel Xeon).", "r²SCAN DFPT Γ-point phonons, permittivity and Born charges with their ground state (40 atoms, 32 k-points, further k-points of its own for the field's response): 13 s on one H100 GPU.", "Together these used 7.0 vCPU-hours and 13 s of an H100."]}}